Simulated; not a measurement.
{"material": "amorphous Hf₀.₈Mg₀.₂O₁.₈ on 4H-SiC", "family": "amorphous insulators on GaN and silicon carbide", "design": {"channel": "4H-SiC", "host": "Hf", "guest": "Mg", "share": 0.2, "nitrogen": 0}, "what": "one periodic stack of amorphous Hf₀.₈Mg₀.₂O₁.₈ and 4H-SiC(0001), with two interfaces", "formula": "Hf28Mg7C120H24O75Si120", "method": "Quenched from the melt with the learned potential PET-MAD, and partly relaxed in r²SCAN with the channel's inner planes held. The barriers use this stack's line-up, HSE06 edges for the channel, and dielectric-dependent PBE0 edges for the vibrating glass. The channel is two mirrored halves, whose backs are capped with hydrogen and face each other across a gap.", "check_against_measurements": {"summary": "Barriers for holes were compared with 18 photoemission values from three groups, mostly of simple oxides on GaN. A change of insulator within one group's values was 0.63 eV off, against 1.03 eV for predicting no change, but among the metal oxides alone it was hardly better than predicting no change. Barriers for electrons failed the same check (1.6 eV off, no better than no change), and oxynitrides, the interface's own dipole and the other properties are unchecked.", "properties": {"barrier for holes": {"bar": "missed, with an error in a change of 0.63 eV, where 0.5 was allowed and predicting no change gives 1.03", "least_change_taken_as_resolved": "0.65 eV"}}, "failed": {"barrier for electrons": "an error in a change of 1.63 eV, against a bar of 0.50 and 1.60 for predicting no change"}}, "known_limit": "Against 12 measured cases on GaN and SiC, ten of this method's conduction edges were within about 0.8 eV, as often high as low. MgO's was about 3 eV too low, and that of an oxide of Al and Ti 1.5 eV too high. So a change in the barrier for electrons between insulators was no better than predicting none.", "caveats": ["By our own rule, a cell is partly crystallised if its cations' strongest Bragg peak is over half a perfect crystal's. Glassy ones have 0.15 to 0.4 of it, and some lie between.", "The hybrid's gaps of these glasses can miss those of real films by about 2 eV either way. Silica's is 9.9 eV against a measured 8.9 (Afanas'ev and Stesmans, 2000), and MgO's barriers on GaN are 2.3 eV for holes and 0.1 for electrons, against a measured 1.2 and 2.8 (Supardan and colleagues, 2019)."], "against_photoemission": "This very pair wasn't compared. In the check's HfO₂ on 4H-SiC, the insulator's conduction edge over the channel's valence edge is 0.23 eV above one group's measured value, and the barrier for holes is 0.57 eV above one group's measured value. This design may miss by another amount.", "quench_ps": 13.8, "partly_crystallised": false, "strongest_bragg_peak_of_the_cations": 0.297, "barriers_ev": {"electrons": 0.81, "holes": 2.241}, "r2scan_gap_at_one_k_point_ev": 2.759, "largest_force_left_ev_angstrom": 0.091, "structure_from_learned_potential": {"lattice_angstrom": [[9.228, 5.328, 0.0], [-9.228, 5.328, 0.0], [0.0, 0.0, 43.741]], "sites_fractional": [["Si", 0.0044, 0.5039, 0.63], ["Si", 0.17, 0.8352, 0.6264], ["Si", 0.0076, 0.0029, 0.626], ["Si", 0.1738, 0.3352, 0.6277], ["Si", 0.3389, 0.6683, 0.6264], ["Si", 0.34, 0.1716, 0.626], ["Si", 0.505, 0.506, 0.624], ["Si", 0.6709, 0.8395, 0.6282], ["Si", 0.5025, 0.0039, 0.6267], ["Si", 0.6724, 0.3378, 0.627], ["Si", 0.839, 0.6713, 0.6242], ["Si", 0.8365, 0.1687, 0.6287], ["C", 0.1705, 0.6683, 0.6133], ["C", 0.3355, 0.0024, 0.6124], ["C", 0.1718, 0.1697, 0.6121], ["C", 0.3357, 0.5018, 0.6117], ["C", 0.5034, 0.8364, 0.6125], ["C", 0.5056, 0.3373, 0.6119], ["C", 0.6721, 0.6736, 0.6117], ["C", 0.8391, 0.0037, 0.6134], ["C", 0.6709, 0.17, 0.6127], ["C", 0.8387, 0.5028, 0.6124], ["C", 0.0056, 0.8367, 0.6114], ["C", 0.0046, 0.3361, 0.6146], ["Si", 0.1669, 0.6665, 0.5695], ["Si", 0.3335, 0.0001, 0.569], ["Si", 0.1673, 0.1673, 0.569], ["Si", 0.333, 0.5001, 0.5687], ["Si", 0.5006, 0.8339, 0.5693], ["Si", 0.501, 0.3337, 0.5688], ["Si", 0.6675, 0.6684, 0.5687], ["Si", 0.8341, 0.0008, 0.5696], ["Si", 0.6676, 0.1673, 0.5694], ["Si", 0.8344, 0.4999, 0.5692], ["Si", 0.0011, 0.8341, 0.5685], ["Si", 0.0005, 0.3338, 0.5702], ["C", 0.1667, 0.5, 0.5547], ["C", 0.3333, 0.8333, 0.5547], ["C", 0.1667, 1.0, 0.5547], ["C", 0.3333, 0.3333, 0.5547], ["C", 0.5, 0.6667, 0.5547], ["C", 0.5, 0.1667, 0.5547], ["C", 0.6667, 0.5, 0.5547], ["C", 0.8333, 0.8333, 0.5547], ["C", 0.6667, 1.0, 0.5547], ["C", 0.8333, 0.3333, 0.5547], ["C", 0.0, 0.6667, 0.5547], ["C", 0.0, 0.1667, 0.5547], ["Si", 0.1667, 0.5, 0.5114], ["Si", 0.3333, 0.8333, 0.5114], ["Si", 0.1667, 1.0, 0.5114], ["Si", 0.3333, 0.3333, 0.5114], ["Si", 0.5, 0.6667, 0.5114], ["Si", 0.5, 0.1667, 0.5114], ["Si", 0.6667, 0.5, 0.5114], ["Si", 0.8333, 0.8333, 0.5114], ["Si", 0.6667, 1.0, 0.5114], ["Si", 0.8333, 0.3333, 0.5114], ["Si", 0.0, 0.6667, 0.5114], ["Si", 0.0, 0.1667, 0.5114], ["C", 0.1667, 0.6667, 0.497], ["C", 0.3333, 0.0, 0.497], ["C", 0.1667, 0.1667, 0.497], ["C", 0.3333, 0.5, 0.497], ["C", 0.5, 0.8333, 0.497], ["C", 0.5, 0.3333, 0.497], ["C", 0.6667, 0.6667, 0.497], ["C", 0.8333, 0.0, 0.497], ["C", 0.6667, 0.1667, 0.497], ["C", 0.8333, 0.5, 0.497], ["C", 0.0, 0.8333, 0.497], ["C", 0.0, 0.3333, 0.497], ["Si", 0.1667, 0.6667, 0.4538], ["Si", 0.3333, 0.0, 0.4538], ["Si", 0.1667, 0.1667, 0.4538], ["Si", 0.3333, 0.5, 0.4538], ["Si", 0.5, 0.8333, 0.4538], ["Si", 0.5, 0.3333, 0.4538], ["Si", 0.6667, 0.6667, 0.4538], ["Si", 0.8333, 0.0, 0.4538], ["Si", 0.6667, 0.1667, 0.4538], ["Si", 0.8333, 0.5, 0.4538], ["Si", 0.0, 0.8333, 0.4538], ["Si", 0.0, 0.3333, 0.4538], ["C", 1.0, 0.5, 0.4396], ["C", 0.1667, 0.8333, 0.4396], ["C", 0.0, 0.0, 0.4396], ["C", 0.1667, 0.3333, 0.4396], ["C", 0.3333, 0.6667, 0.4396], ["C", 0.3333, 0.1667, 0.4396], ["C", 0.5, 0.5, 0.4396], ["C", 0.6667, 0.8333, 0.4396], ["C", 0.5, 1.0, 0.4396], ["C", 0.6667, 0.3333, 0.4396], ["C", 0.8333, 0.6667, 0.4396], ["C", 0.8333, 0.1667, 0.4396], ["Si", 1.0, 0.5, 0.3963], ["Si", 0.1667, 0.8333, 0.3963], ["Si", 0.0, 0.0, 0.3963], ["Si", 0.1667, 0.3333, 0.3963], ["Si", 0.3333, 0.6667, 0.3963], ["Si", 0.3333, 0.1667, 0.3963], ["Si", 0.5, 0.5, 0.3963], ["Si", 0.6667, 0.8333, 0.3963], ["Si", 0.5, 1.0, 0.3963], ["Si", 0.6667, 0.3333, 0.3963], ["Si", 0.8333, 0.6667, 0.3963], ["Si", 0.8333, 0.1667, 0.3963], ["C", 0.1667, 0.6667, 0.3818], ["C", 0.3333, 0.0, 0.3818], ["C", 0.1667, 0.1667, 0.3818], ["C", 0.3333, 0.5, 0.3818], ["C", 0.5, 0.8333, 0.3818], ["C", 0.5, 0.3333, 0.3818], ["C", 0.6667, 0.6667, 0.3818], ["C", 0.8333, 0.0, 0.3818], ["C", 0.6667, 0.1667, 0.3818], ["C", 0.8333, 0.5, 0.3818], ["C", 0.0, 0.8333, 0.3818], ["C", 0.0, 0.3333, 0.3818], ["H", 0.1667, 0.6667, 0.3574], ["H", 0.3333, 0.0, 0.3574], ["H", 0.1667, 0.1667, 0.3574], ["H", 0.3333, 0.5, 0.3574], ["H", 0.5, 0.8333, 0.3574], ["H", 0.5, 0.3333, 0.3574], ["H", 0.6667, 0.6667, 0.3574], ["H", 0.8333, 0.0, 0.3574], ["H", 0.6667, 0.1667, 0.3574], ["H", 0.8333, 0.5, 0.3574], ["H", 0.0, 0.8333, 0.3574], ["H", 0.0, 0.3333, 0.3574], ["Si", 0.9998, 0.5003, 0.0014], ["Si", 0.16, 0.8317, 0.9999], ["Si", 0.0015, 0.0018, 0.9997], ["Si", 0.1653, 0.333, 0.0007], ["Si", 0.3322, 0.6716, 0.0008], ["Si", 0.3334, 0.1703, 0.0011], ["Si", 0.4973, 0.5036, 0.9995], ["Si", 0.6656, 0.837, 0.9993], ["Si", 0.4933, 0.9985, 0.9992], ["Si", 0.6637, 0.3402, 0.9995], ["Si", 0.8279, 0.6662, 0.0001], ["Si", 0.8298, 0.1677, 0.0002], ["C", 0.1653, 0.669, 0.0147], ["C", 0.3289, 0.9992, 0.0138], ["C", 0.1652, 0.1673, 0.015], ["C", 0.3313, 0.5028, 0.0141], ["C", 0.4994, 0.8363, 0.0145], ["C", 0.499, 0.3381, 0.0145], ["C", 0.6632, 0.669, 0.0141], ["C", 0.8339, 0.0022, 0.0136], ["C", 0.6615, 0.1686, 0.0132], ["C", 0.8321, 0.5018, 0.0147], ["C", 0.9959, 0.8332, 0.0141], ["C", 0.9978, 0.3318, 0.0147], ["Si", 0.1665, 0.6673, 0.0578], ["Si", 0.3326, 0.9995, 0.0574], ["Si", 0.1661, 0.1666, 0.0578], ["Si", 0.3333, 0.5006, 0.0575], ["Si", 0.5001, 0.8339, 0.0576], ["Si", 0.5002, 0.3345, 0.0576], ["Si", 0.6659, 0.6671, 0.0574], ["Si", 0.8336, 0.0004, 0.0572], ["Si", 0.6655, 0.167, 0.0571], ["Si", 0.8329, 0.5002, 0.0576], ["Si", 0.9993, 0.8332, 0.0575], ["Si", 0.9995, 0.3326, 0.0577], ["C", 0.1667, 0.5, 0.0718], ["C", 0.3333, 0.8333, 0.0718], ["C", 0.1667, 1.0, 0.0718], ["C", 0.3333, 0.3333, 0.0718], ["C", 0.5, 0.6667, 0.0718], ["C", 0.5, 0.1667, 0.0718], ["C", 0.6667, 0.5, 0.0718], ["C", 0.8333, 0.8333, 0.0718], ["C", 0.6667, 1.0, 0.0718], ["C", 0.8333, 0.3333, 0.0718], ["C", 0.0, 0.6667, 0.0718], ["C", 0.0, 0.1667, 0.0718], ["Si", 0.1667, 0.5, 0.1151], ["Si", 0.3333, 0.8333, 0.1151], ["Si", 0.1667, 1.0, 0.1151], ["Si", 0.3333, 0.3333, 0.1151], ["Si", 0.5, 0.6667, 0.1151], ["Si", 0.5, 0.1667, 0.1151], ["Si", 0.6667, 0.5, 0.1151], ["Si", 0.8333, 0.8333, 0.1151], ["Si", 0.6667, 1.0, 0.1151], ["Si", 0.8333, 0.3333, 0.1151], ["Si", 0.0, 0.6667, 0.1151], ["Si", 0.0, 0.1667, 0.1151], ["C", 0.1667, 0.6667, 0.1295], ["C", 0.3333, 0.0, 0.1295], ["C", 0.1667, 0.1667, 0.1295], ["C", 0.3333, 0.5, 0.1295], ["C", 0.5, 0.8333, 0.1295], ["C", 0.5, 0.3333, 0.1295], ["C", 0.6667, 0.6667, 0.1295], ["C", 0.8333, 0.0, 0.1295], ["C", 0.6667, 0.1667, 0.1295], ["C", 0.8333, 0.5, 0.1295], ["C", 0.0, 0.8333, 0.1295], ["C", 0.0, 0.3333, 0.1295], ["Si", 0.1667, 0.6667, 0.1727], ["Si", 0.3333, 0.0, 0.1727], ["Si", 0.1667, 0.1667, 0.1727], ["Si", 0.3333, 0.5, 0.1727], ["Si", 0.5, 0.8333, 0.1727], ["Si", 0.5, 0.3333, 0.1727], ["Si", 0.6667, 0.6667, 0.1727], ["Si", 0.8333, 0.0, 0.1727], ["Si", 0.6667, 0.1667, 0.1727], ["Si", 0.8333, 0.5, 0.1727], ["Si", 0.0, 0.8333, 0.1727], ["Si", 0.0, 0.3333, 0.1727], ["C", 1.0, 0.5, 0.187], ["C", 0.1667, 0.8333, 0.187], ["C", 0.0, 0.0, 0.187], ["C", 0.1667, 0.3333, 0.187], ["C", 0.3333, 0.6667, 0.187], ["C", 0.3333, 0.1667, 0.187], ["C", 0.5, 0.5, 0.187], ["C", 0.6667, 0.8333, 0.187], ["C", 0.5, 1.0, 0.187], ["C", 0.6667, 0.3333, 0.187], ["C", 0.8333, 0.6667, 0.187], ["C", 0.8333, 0.1667, 0.187], ["Si", 1.0, 0.5, 0.2303], ["Si", 0.1667, 0.8333, 0.2303], ["Si", 0.0, 0.0, 0.2303], ["Si", 0.1667, 0.3333, 0.2303], ["Si", 0.3333, 0.6667, 0.2303], ["Si", 0.3333, 0.1667, 0.2303], ["Si", 0.5, 0.5, 0.2303], ["Si", 0.6667, 0.8333, 0.2303], ["Si", 0.5, 1.0, 0.2303], ["Si", 0.6667, 0.3333, 0.2303], ["Si", 0.8333, 0.6667, 0.2303], ["Si", 0.8333, 0.1667, 0.2303], ["C", 0.1667, 0.6667, 0.2447], ["C", 0.3333, 0.0, 0.2447], ["C", 0.1667, 0.1667, 0.2447], ["C", 0.3333, 0.5, 0.2447], ["C", 0.5, 0.8333, 0.2447], ["C", 0.5, 0.3333, 0.2447], ["C", 0.6667, 0.6667, 0.2447], ["C", 0.8333, 0.0, 0.2447], ["C", 0.6667, 0.1667, 0.2447], ["C", 0.8333, 0.5, 0.2447], ["C", 0.0, 0.8333, 0.2447], ["C", 0.0, 0.3333, 0.2447], ["H", 0.1667, 0.6667, 0.2691], ["H", 0.3333, 0.0, 0.2691], ["H", 0.1667, 0.1667, 0.2691], ["H", 0.3333, 0.5, 0.2691], ["H", 0.5, 0.8333, 0.2691], ["H", 0.5, 0.3333, 0.2691], ["H", 0.6667, 0.6667, 0.2691], ["H", 0.8333, 0.0, 0.2691], ["H", 0.6667, 0.1667, 0.2691], ["H", 0.8333, 0.5, 0.2691], ["H", 0.0, 0.8333, 0.2691], ["H", 0.0, 0.3333, 0.2691], ["O", 0.6699, 0.3632, 0.9618], ["O", 0.468, 0.8725, 0.9064], ["O", 0.5157, 0.5105, 0.8378], ["Hf", 0.1968, 0.9733, 0.7548], ["Mg", 0.8498, 0.9051, 0.7471], ["Hf", 0.2586, 0.7484, 0.6962], ["O", 0.7291, 0.7512, 0.7826], ["O", 0.8099, 0.729, 0.7208], ["Hf", 0.1994, 0.9782, 0.869], ["Hf", 0.8347, 0.3603, 0.9374], ["Mg", 0.6787, 0.5216, 0.6817], ["O", 0.5985, 0.079, 0.7812], ["O", 0.5843, 0.4147, 0.8876], ["O", 0.2098, 0.6054, 0.911], ["O", 0.667, 0.1839, 0.7135], ["O", 0.1582, 0.2989, 0.7855], ["O", 0.6818, 0.841, 0.8413], ["O", 0.0022, 0.5072, 0.6672], ["O", 0.036, 0.9829, 0.9004], ["Hf", 0.1424, 0.4077, 0.7475], ["Hf", 0.5362, 0.8862, 0.8628], ["O", 0.2889, 0.0228, 0.913], ["O", 0.7887, 0.4884, 0.742], ["Hf", 0.4641, 0.0851, 0.8091], ["Hf", 0.0274, 0.5551, 0.8834], ["Hf", 0.6487, 0.9994, 0.694], ["O", 0.499, 0.0081, 0.6639], ["O", 0.3291, 0.677, 0.9629], ["O", 0.0213, 0.9274, 0.8424], ["O", 0.8124, 0.167, 0.9623], ["O", 0.7761, 0.7444, 0.9096], ["O", 0.3152, 0.9113, 0.84], ["Hf", 0.256, 0.7255, 0.8079], ["Hf", 0.6495, 0.9959, 0.9344], ["Hf", 0.6568, 0.5471, 0.9265], ["O", 0.1959, 0.3304, 0.6651], ["O", 0.8444, 0.6788, 0.6619], ["O", 0.5309, 0.6512, 0.7255], ["Hf", 0.9841, 0.8191, 0.6939], ["Hf", 0.6897, 0.465, 0.8437], ["O", 0.4797, 0.9795, 0.9612], ["O", 0.6671, 0.8558, 0.9622], ["O", 0.0176, 0.001, 0.9618], ["O", 0.1613, 0.8274, 0.6647], ["O", 0.3083, 0.1293, 0.7886], ["Mg", 0.8497, 0.3402, 0.6918], ["O", 0.8815, 0.3231, 0.7932], ["O", 0.6846, 0.1823, 0.9128], ["O", 0.8095, 0.6841, 0.8509], ["Hf", 0.35, 0.3198, 0.8066], ["O", 0.9996, 0.4878, 0.9646], ["O", 0.4019, 0.7129, 0.8395], ["O", 0.2494, 0.3344, 0.7217], ["O", 0.8304, 0.4033, 0.8574], ["Mg", 0.5119, 0.8983, 0.7569], ["O", 0.3481, 0.1777, 0.6637], ["Hf", 0.0608, 0.3583, 0.8198], ["O", 0.442, 0.8784, 0.7154], ["O", 0.4712, 0.5642, 0.9063], ["O", 0.9484, 0.3449, 0.7338], ["O", 0.3351, 0.1774, 0.9643], ["Mg", 0.9608, 0.8092, 0.9351], ["O", 0.4944, 0.5111, 0.9614], ["O", 0.6022, 0.0846, 0.8477], ["Hf", 0.3848, 0.3921, 0.8748], ["O", 0.6698, 0.8568, 0.6652], ["O", 0.8149, 0.6643, 0.963], ["O", 0.109, 0.5558, 0.8412], ["Hf", 0.2779, 0.8197, 0.928], ["Mg", 0.5086, 0.2098, 0.6966], ["O", 0.0108, 0.9333, 0.7761], ["O", 0.1393, 0.5401, 0.7812], ["O", 0.5335, 0.4154, 0.7131], ["O", 0.3171, 0.1071, 0.7209], ["Hf", 0.5473, 0.679, 0.8094], ["O", 0.2417, 0.5764, 0.7186], ["O", 0.8541, 0.533, 0.9136], ["O", 0.7282, 0.9885, 0.7369], ["O", 0.1188, 0.7721, 0.8942], ["O", 0.6768, 0.3493, 0.6648], ["O", 0.2383, 0.3108, 0.9093], ["O", 0.3161, 0.187, 0.8577], ["O", 0.3418, 0.6596, 0.6645], ["Hf", 0.8465, 0.8736, 0.8733], ["O", 0.0423, 0.0005, 0.7205], ["O", 0.1757, 0.3321, 0.9632], ["O", 0.9621, 0.3555, 0.9019], ["O", 0.1192, 0.7878, 0.7235], ["Hf", 0.797, 0.2082, 0.872], ["O", 0.0285, 0.9996, 0.6639], ["Mg", 0.7626, 0.1863, 0.7538], ["Hf", 0.1878, 0.1296, 0.9329], ["Hf", 0.9134, 0.7775, 0.8078], ["O", 0.3204, 0.9007, 0.7781], ["O", 0.4771, 0.4882, 0.7801], ["Hf", 0.3042, 0.5075, 0.9351], ["O", 0.0547, 0.7156, 0.7958], ["O", 0.8235, 0.1643, 0.6664], ["O", 0.7861, 0.5462, 0.8014], ["O", 0.7404, 0.9872, 0.8908], ["O", 0.5397, 0.2958, 0.8181], ["O", 0.514, 0.5212, 0.6612], ["O", 0.429, 0.7316, 0.7837], ["Hf", 0.6397, 0.5604, 0.7463], ["Hf", 0.3908, 0.5216, 0.6967], ["O", 0.9401, 0.1937, 0.8465], ["Hf", 0.9208, 0.5091, 0.7749], ["Hf", 0.1946, 0.1635, 0.6934], ["O", 0.1466, 0.821, 0.9618], ["O", 0.2484, 0.3819, 0.8397]]}, "structure_after_r2scan": {"lattice_angstrom": [[9.228, 5.328, 0.0], [-9.228, 5.328, 0.0], [0.0, 0.0, 43.741]], "sites_fractional": [["Si", 0.0037, 0.5014, 0.6298], ["Si", 0.1688, 0.8325, 0.6263], ["Si", 0.0058, 0.9997, 0.6258], ["Si", 0.1731, 0.3323, 0.6277], ["Si", 0.3378, 0.6657, 0.6262], ["Si", 0.3386, 0.1689, 0.6258], ["Si", 0.5042, 0.5041, 0.6243], ["Si", 0.6697, 0.8367, 0.6276], ["Si", 0.5019, 0.0023, 0.6264], ["Si", 0.6713, 0.3355, 0.6269], ["Si", 0.8374, 0.6682, 0.624], ["Si", 0.8351, 0.1659, 0.6283], ["C", 0.1697, 0.6662, 0.6132], ["C", 0.3346, 0.0002, 0.6123], ["C", 0.1705, 0.1669, 0.612], ["C", 0.3351, 0.4996, 0.6117], ["C", 0.5023, 0.8344, 0.6125], ["C", 0.5045, 0.3355, 0.612], ["C", 0.6709, 0.671, 0.6116], ["C", 0.8382, 0.0014, 0.6131], ["C", 0.6702, 0.1683, 0.6125], ["C", 0.8379, 0.5006, 0.6123], ["C", 0.0043, 0.834, 0.6113], ["C", 0.0039, 0.3338, 0.6147], ["Si", 0.1668, 0.6661, 0.5695], ["Si", 0.3333, 0.9997, 0.569], ["Si", 0.167, 0.1668, 0.569], ["Si", 0.333, 0.4997, 0.5688], ["Si", 0.5003, 0.8335, 0.5693], ["Si", 0.5009, 0.3335, 0.5689], ["Si", 0.6673, 0.6679, 0.5687], ["Si", 0.8341, 0.0004, 0.5695], ["Si", 0.6675, 0.1671, 0.5694], ["Si", 0.8343, 0.4994, 0.5692], ["Si", 0.0009, 0.8336, 0.5685], ["Si", 0.0005, 0.3334, 0.5702], ["C", 0.1667, 0.5, 0.5547], ["C", 0.3333, 0.8333, 0.5547], ["C", 0.1667, 1.0, 0.5547], ["C", 0.3333, 0.3333, 0.5547], ["C", 0.5, 0.6667, 0.5547], ["C", 0.5, 0.1667, 0.5547], ["C", 0.6667, 0.5, 0.5547], ["C", 0.8333, 0.8333, 0.5547], ["C", 0.6667, 1.0, 0.5547], ["C", 0.8333, 0.3333, 0.5547], ["C", 0.0, 0.6667, 0.5547], ["C", 0.0, 0.1667, 0.5547], ["Si", 0.1667, 0.5, 0.5114], ["Si", 0.3333, 0.8333, 0.5114], ["Si", 0.1667, 1.0, 0.5114], ["Si", 0.3333, 0.3333, 0.5114], ["Si", 0.5, 0.6667, 0.5114], ["Si", 0.5, 0.1667, 0.5114], ["Si", 0.6667, 0.5, 0.5114], ["Si", 0.8333, 0.8333, 0.5114], ["Si", 0.6667, 1.0, 0.5114], ["Si", 0.8333, 0.3333, 0.5114], ["Si", 0.0, 0.6667, 0.5114], ["Si", 0.0, 0.1667, 0.5114], ["C", 0.1667, 0.6667, 0.497], ["C", 0.3333, 0.0, 0.497], ["C", 0.1667, 0.1667, 0.497], ["C", 0.3333, 0.5, 0.497], ["C", 0.5, 0.8333, 0.497], ["C", 0.5, 0.3333, 0.497], ["C", 0.6667, 0.6667, 0.497], ["C", 0.8333, 0.0, 0.497], ["C", 0.6667, 0.1667, 0.497], ["C", 0.8333, 0.5, 0.497], ["C", 0.0, 0.8333, 0.497], ["C", 0.0, 0.3333, 0.497], ["Si", 0.1667, 0.6667, 0.4538], ["Si", 0.3333, 0.0, 0.4538], ["Si", 0.1667, 0.1667, 0.4538], ["Si", 0.3333, 0.5, 0.4538], ["Si", 0.5, 0.8333, 0.4538], ["Si", 0.5, 0.3333, 0.4538], ["Si", 0.6667, 0.6667, 0.4538], ["Si", 0.8333, 0.0, 0.4538], ["Si", 0.6667, 0.1667, 0.4538], ["Si", 0.8333, 0.5, 0.4538], ["Si", 0.0, 0.8333, 0.4538], ["Si", 0.0, 0.3333, 0.4538], ["C", 1.0, 0.5, 0.4396], ["C", 0.1667, 0.8333, 0.4396], ["C", 0.0, 0.0, 0.4396], ["C", 0.1667, 0.3333, 0.4396], ["C", 0.3333, 0.6667, 0.4396], ["C", 0.3333, 0.1667, 0.4396], ["C", 0.5, 0.5, 0.4396], ["C", 0.6667, 0.8333, 0.4396], ["C", 0.5, 1.0, 0.4396], ["C", 0.6667, 0.3333, 0.4396], ["C", 0.8333, 0.6667, 0.4396], ["C", 0.8333, 0.1667, 0.4396], ["Si", 1.0, 0.5, 0.3963], ["Si", 0.1667, 0.8333, 0.3963], ["Si", 0.0, 0.0, 0.3963], ["Si", 0.1667, 0.3333, 0.3963], ["Si", 0.3333, 0.6667, 0.3963], ["Si", 0.3333, 0.1667, 0.3963], ["Si", 0.5, 0.5, 0.3963], ["Si", 0.6667, 0.8333, 0.3963], ["Si", 0.5, 1.0, 0.3963], ["Si", 0.6667, 0.3333, 0.3963], ["Si", 0.8333, 0.6667, 0.3963], ["Si", 0.8333, 0.1667, 0.3963], ["C", 0.1667, 0.6667, 0.3818], ["C", 0.3333, 0.0, 0.3818], ["C", 0.1667, 0.1667, 0.3818], ["C", 0.3333, 0.5, 0.3818], ["C", 0.5, 0.8333, 0.3818], ["C", 0.5, 0.3333, 0.3818], ["C", 0.6667, 0.6667, 0.3818], ["C", 0.8333, 0.0, 0.3818], ["C", 0.6667, 0.1667, 0.3818], ["C", 0.8333, 0.5, 0.3818], ["C", 0.0, 0.8333, 0.3818], ["C", 0.0, 0.3333, 0.3818], ["H", 0.1667, 0.6667, 0.3574], ["H", 0.3333, 0.0, 0.3574], ["H", 0.1667, 0.1667, 0.3574], ["H", 0.3333, 0.5, 0.3574], ["H", 0.5, 0.8333, 0.3574], ["H", 0.5, 0.3333, 0.3574], ["H", 0.6667, 0.6667, 0.3574], ["H", 0.8333, 0.0, 0.3574], ["H", 0.6667, 0.1667, 0.3574], ["H", 0.8333, 0.5, 0.3574], ["H", 0.0, 0.8333, 0.3574], ["H", 0.0, 0.3333, 0.3574], ["Si", 0.9972, 0.4967, 0.0009], ["Si", 0.1586, 0.8288, 0.9997], ["Si", 0.9995, 0.9986, 0.9998], ["Si", 0.1631, 0.3299, 0.0006], ["Si", 0.3303, 0.6682, 0.0005], ["Si", 0.3315, 0.1669, 0.0007], ["Si", 0.4958, 0.5002, 0.9994], ["Si", 0.6641, 0.8336, 0.9995], ["Si", 0.4919, 0.9953, 0.9993], ["Si", 0.6622, 0.3365, 0.9993], ["Si", 0.8259, 0.6625, 0.0001], ["Si", 0.828, 0.164, 0.0001], ["C", 0.1633, 0.6658, 0.0144], ["C", 0.3276, 0.9967, 0.0137], ["C", 0.164, 0.1647, 0.0148], ["C", 0.3298, 0.5, 0.0139], ["C", 0.4977, 0.833, 0.0144], ["C", 0.4973, 0.3347, 0.0142], ["C", 0.6618, 0.6659, 0.014], ["C", 0.8323, 0.9994, 0.0136], ["C", 0.6603, 0.1658, 0.013], ["C", 0.8305, 0.4987, 0.0146], ["C", 0.9944, 0.8302, 0.014], ["C", 0.9961, 0.3291, 0.0146], ["Si", 0.1661, 0.6667, 0.0576], ["Si", 0.3323, 0.999, 0.0573], ["Si", 0.1659, 0.1661, 0.0577], ["Si", 0.333, 0.5002, 0.0574], ["Si", 0.4997, 0.8332, 0.0575], ["Si", 0.4999, 0.334, 0.0574], ["Si", 0.6655, 0.6665, 0.0573], ["Si", 0.8335, 1.0, 0.0572], ["Si", 0.6652, 0.1666, 0.057], ["Si", 0.8327, 0.4997, 0.0575], ["Si", 0.999, 0.8326, 0.0574], ["Si", 0.9991, 0.3321, 0.0576], ["C", 0.1667, 0.5, 0.0718], ["C", 0.3333, 0.8333, 0.0718], ["C", 0.1667, 1.0, 0.0718], ["C", 0.3333, 0.3333, 0.0718], ["C", 0.5, 0.6667, 0.0718], ["C", 0.5, 0.1667, 0.0718], ["C", 0.6667, 0.5, 0.0718], ["C", 0.8333, 0.8333, 0.0718], ["C", 0.6667, 1.0, 0.0718], ["C", 0.8333, 0.3333, 0.0718], ["C", 0.0, 0.6667, 0.0718], ["C", 0.0, 0.1667, 0.0718], ["Si", 0.1667, 0.5, 0.1151], ["Si", 0.3333, 0.8333, 0.1151], ["Si", 0.1667, 1.0, 0.1151], ["Si", 0.3333, 0.3333, 0.1151], ["Si", 0.5, 0.6667, 0.1151], ["Si", 0.5, 0.1667, 0.1151], ["Si", 0.6667, 0.5, 0.1151], ["Si", 0.8333, 0.8333, 0.1151], ["Si", 0.6667, 1.0, 0.1151], ["Si", 0.8333, 0.3333, 0.1151], ["Si", 0.0, 0.6667, 0.1151], ["Si", 0.0, 0.1667, 0.1151], ["C", 0.1667, 0.6667, 0.1295], ["C", 0.3333, 0.0, 0.1295], ["C", 0.1667, 0.1667, 0.1295], ["C", 0.3333, 0.5, 0.1295], ["C", 0.5, 0.8333, 0.1295], ["C", 0.5, 0.3333, 0.1295], ["C", 0.6667, 0.6667, 0.1295], ["C", 0.8333, 0.0, 0.1295], ["C", 0.6667, 0.1667, 0.1295], ["C", 0.8333, 0.5, 0.1295], ["C", 0.0, 0.8333, 0.1295], ["C", 0.0, 0.3333, 0.1295], ["Si", 0.1667, 0.6667, 0.1727], ["Si", 0.3333, 0.0, 0.1727], ["Si", 0.1667, 0.1667, 0.1727], ["Si", 0.3333, 0.5, 0.1727], ["Si", 0.5, 0.8333, 0.1727], ["Si", 0.5, 0.3333, 0.1727], ["Si", 0.6667, 0.6667, 0.1727], ["Si", 0.8333, 0.0, 0.1727], ["Si", 0.6667, 0.1667, 0.1727], ["Si", 0.8333, 0.5, 0.1727], ["Si", 0.0, 0.8333, 0.1727], ["Si", 0.0, 0.3333, 0.1727], ["C", 1.0, 0.5, 0.187], ["C", 0.1667, 0.8333, 0.187], ["C", 0.0, 0.0, 0.187], ["C", 0.1667, 0.3333, 0.187], ["C", 0.3333, 0.6667, 0.187], ["C", 0.3333, 0.1667, 0.187], ["C", 0.5, 0.5, 0.187], ["C", 0.6667, 0.8333, 0.187], ["C", 0.5, 1.0, 0.187], ["C", 0.6667, 0.3333, 0.187], ["C", 0.8333, 0.6667, 0.187], ["C", 0.8333, 0.1667, 0.187], ["Si", 1.0, 0.5, 0.2303], ["Si", 0.1667, 0.8333, 0.2303], ["Si", 0.0, 0.0, 0.2303], ["Si", 0.1667, 0.3333, 0.2303], ["Si", 0.3333, 0.6667, 0.2303], ["Si", 0.3333, 0.1667, 0.2303], ["Si", 0.5, 0.5, 0.2303], ["Si", 0.6667, 0.8333, 0.2303], ["Si", 0.5, 1.0, 0.2303], ["Si", 0.6667, 0.3333, 0.2303], ["Si", 0.8333, 0.6667, 0.2303], ["Si", 0.8333, 0.1667, 0.2303], ["C", 0.1667, 0.6667, 0.2447], ["C", 0.3333, 0.0, 0.2447], ["C", 0.1667, 0.1667, 0.2447], ["C", 0.3333, 0.5, 0.2447], ["C", 0.5, 0.8333, 0.2447], ["C", 0.5, 0.3333, 0.2447], ["C", 0.6667, 0.6667, 0.2447], ["C", 0.8333, 0.0, 0.2447], ["C", 0.6667, 0.1667, 0.2447], ["C", 0.8333, 0.5, 0.2447], ["C", 0.0, 0.8333, 0.2447], ["C", 0.0, 0.3333, 0.2447], ["H", 0.1667, 0.6667, 0.2691], ["H", 0.3333, 0.0, 0.2691], ["H", 0.1667, 0.1667, 0.2691], ["H", 0.3333, 0.5, 0.2691], ["H", 0.5, 0.8333, 0.2691], ["H", 0.5, 0.3333, 0.2691], ["H", 0.6667, 0.6667, 0.2691], ["H", 0.8333, 0.0, 0.2691], ["H", 0.6667, 0.1667, 0.2691], ["H", 0.8333, 0.5, 0.2691], ["H", 0.0, 0.8333, 0.2691], ["H", 0.0, 0.3333, 0.2691], ["O", 0.6676, 0.3563, 0.9613], ["O", 0.4618, 0.8618, 0.9067], ["O", 0.5113, 0.4955, 0.8375], ["Hf", 0.1911, 0.96, 0.7543], ["Mg", 0.8412, 0.8884, 0.7466], ["Hf", 0.2475, 0.7327, 0.696], ["O", 0.721, 0.7357, 0.7825], ["O", 0.8022, 0.7119, 0.7198], ["Hf", 0.1955, 0.9684, 0.8684], ["Hf", 0.8308, 0.3485, 0.9372], ["Mg", 0.6767, 0.5173, 0.6825], ["O", 0.5907, 0.0653, 0.7799], ["O", 0.5771, 0.4018, 0.8875], ["O", 0.2026, 0.5932, 0.9109], ["O", 0.6638, 0.1751, 0.7129], ["O", 0.1502, 0.2824, 0.7856], ["O", 0.6759, 0.8217, 0.8416], ["O", 0.0032, 0.5043, 0.6672], ["O", 0.0312, 0.9721, 0.9004], ["Hf", 0.1377, 0.3943, 0.7476], ["Hf", 0.5322, 0.8686, 0.8634], ["O", 0.2842, 0.0139, 0.9123], ["O", 0.7828, 0.4735, 0.7419], ["Hf", 0.4591, 0.0706, 0.8084], ["Hf", 0.0215, 0.5427, 0.8832], ["Hf", 0.6444, 0.9909, 0.6932], ["O", 0.5, 0.0091, 0.6636], ["O", 0.3263, 0.671, 0.9625], ["O", 0.0158, 0.9143, 0.8421], ["O", 0.8099, 0.1598, 0.9621], ["O", 0.7718, 0.7319, 0.9094], ["O", 0.3066, 0.9001, 0.8392], ["Hf", 0.2501, 0.7127, 0.8078], ["Hf", 0.6441, 0.9863, 0.9346], ["Hf", 0.6541, 0.5352, 0.9268], ["O", 0.1964, 0.326, 0.665], ["O", 0.8412, 0.6731, 0.6616], ["O", 0.5251, 0.6387, 0.7263], ["Hf", 0.9797, 0.8111, 0.6936], ["Hf", 0.6837, 0.4498, 0.8435], ["O", 0.4795, 0.9759, 0.9613], ["O", 0.6666, 0.8496, 0.9622], ["O", 0.0142, 0.996, 0.9618], ["O", 0.1581, 0.8218, 0.6646], ["O", 0.3043, 0.1159, 0.7876], ["Mg", 0.8465, 0.3332, 0.6914], ["O", 0.8763, 0.3083, 0.7927], ["O", 0.6807, 0.1708, 0.9122], ["O", 0.808, 0.6683, 0.8512], ["Hf", 0.3423, 0.3024, 0.8071], ["O", 0.9942, 0.4818, 0.9641], ["O", 0.396, 0.6993, 0.8395], ["O", 0.2452, 0.3236, 0.7218], ["O", 0.8224, 0.3851, 0.8566], ["Mg", 0.5056, 0.8828, 0.7557], ["O", 0.345, 0.173, 0.6634], ["Hf", 0.0552, 0.3436, 0.8198], ["O", 0.4345, 0.8648, 0.7139], ["O", 0.4669, 0.5569, 0.9056], ["O", 0.9456, 0.3328, 0.7333], ["O", 0.3323, 0.1715, 0.9638], ["Mg", 0.9541, 0.8059, 0.936], ["O", 0.4918, 0.505, 0.9612], ["O", 0.5973, 0.064, 0.8468], ["Hf", 0.3805, 0.3833, 0.8747], ["O", 0.6676, 0.8512, 0.6647], ["O", 0.8124, 0.6571, 0.9629], ["O", 0.101, 0.5406, 0.8411], ["Hf", 0.271, 0.8087, 0.9277], ["Mg", 0.5039, 0.1966, 0.6952], ["O", 0.003, 0.9142, 0.7754], ["O", 0.1356, 0.5268, 0.7813], ["O", 0.5261, 0.4039, 0.7128], ["O", 0.3107, 0.0927, 0.7201], ["Hf", 0.5396, 0.6633, 0.8092], ["O", 0.2353, 0.5634, 0.7186], ["O", 0.8465, 0.5187, 0.9127], ["O", 0.7216, 0.9747, 0.7359], ["O", 0.1165, 0.7615, 0.8929], ["O", 0.6754, 0.3458, 0.6647], ["O", 0.2365, 0.3022, 0.9095], ["O", 0.3103, 0.1779, 0.8558], ["O", 0.3382, 0.6546, 0.6643], ["Hf", 0.8427, 0.8593, 0.8732], ["O", 0.0362, 0.9905, 0.7203], ["O", 0.1719, 0.3275, 0.9631], ["O", 0.9565, 0.3429, 0.9014], ["O", 0.11, 0.7735, 0.7235], ["Hf", 0.7909, 0.1926, 0.8716], ["O", 0.0251, 0.9943, 0.6637], ["Mg", 0.7569, 0.173, 0.753], ["Hf", 0.1842, 0.1204, 0.9328], ["Hf", 0.907, 0.7624, 0.8077], ["O", 0.3121, 0.8846, 0.7772], ["O", 0.4678, 0.472, 0.7803], ["Hf", 0.3021, 0.4999, 0.9352], ["O", 0.0473, 0.6995, 0.7962], ["O", 0.821, 0.1588, 0.666], ["O", 0.7779, 0.531, 0.8011], ["O", 0.7348, 0.9721, 0.891], ["O", 0.5363, 0.281, 0.8175], ["O", 0.5138, 0.5193, 0.6614], ["O", 0.4244, 0.7202, 0.7837], ["Hf", 0.6318, 0.5446, 0.7465], ["Hf", 0.386, 0.5123, 0.6967], ["O", 0.9346, 0.1778, 0.8462], ["Hf", 0.9143, 0.4943, 0.7749], ["Hf", 0.1908, 0.1547, 0.6932], ["O", 0.1443, 0.8177, 0.9616], ["O", 0.2449, 0.3741, 0.8394]]}, "definitions": "The barrier for holes is the channel's valence edge less the insulator's, and that for electrons is the insulator's conduction edge less the channel's. By our own rule, the glass's valence edge passes over one filled level for every 20 anions, which in oxides usually puts it 0.2 to 0.7 eV under the highest, and with nitrogen can put it further. Its conduction edge passes over up to as many empty levels that are spread over fewer than ten atoms.", "run_times": ["r²SCAN and HSE06 on the channel's crystal (8 atoms): 8 s on 16 vCPUs (Intel Xeon).", "melt, quench and vibrations of the glass with PET-MAD, 6 runs (98 atoms): 1,162 to 2,651 s each on 4 vCPUs (AMD EPYC, Intel Xeon).", "r²SCAN relaxation of the glass in the DFT code, 6 runs (98 atoms): 187 to 298 s each on 16 vCPUs (AMD EPYC).", "levels of the glass in the DFT code, once with HSE06 and twice with dielectric-dependent PBE0, 6 runs (98 atoms): 358 to 426 s each on 16 vCPUs (AMD EPYC).", "melt and quench of the insulator on the channel with PET-MAD, 10 runs (278 atoms): 808 to 1,559 s each on 16 vCPUs (AMD EPYC, Intel Xeon).", "r²SCAN relaxation of the stack in the DFT code, 10 runs (374 atoms): 238 to 761 s each on 16 vCPUs (AMD EPYC, Intel Xeon)."]}